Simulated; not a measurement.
{"formula": "MgZrO3", "space_group": "R3c", "property": "infrared spectrum", "method": {"name": "r²SCAN, from the harmonic vibrations at Γ and the Born charges", "program": "dft", "known_error": "In our tests of r²SCAN on 200 measured infrared and Raman lines of 41 crystals, half of the frequencies were within 1.6% and nine in ten within 7%, soft ones worst, but no intensity was compared with a measurement."}, "notes": ["By symmetry, the optical modes are 4A1 + 9E, seen in both Raman and infrared spectra; and 5A2, seen in neither.", "Only a few kinds of bond are examined in naming a mode's motion, so it may also stretch others.", "The lines are at their harmonic, transverse frequencies. Stability away from Γ wasn't calculated. Intensities are areas, averaged over directions and for a mole of the formula as it's written. A relative one has the largest as 100, and is null where symmetry forbids the line. Brackets give the direction of the field that is absorbed. Only the main shares of the kinetic energy are given.", "The remaining notes are on the crystal's structure and ground state.", "The gap in r²SCAN is typically 20 to 30% too narrow, by our tests."], "caution": "The crystal's structure or ground state is in some doubt; see the notes after the results.", "structure": {"cell": {"a": 5.288, "c": 14.237}, "sites": [["Mg", "6a", 0, 0, 0], ["Zr", "6a", 0, 0, 0.2119], ["O", "18b", 0.0326, 0.3642, 0.2724]], "relaxed_in": "r²SCAN", "starting_structure": "a calculated one from the Alexandria database"}, "values": {"infrared_active_lines": 13, "strongest_line_cm-1": 401, "its_intensity_km_per_mol": 1038, "total_intensity_km_per_mol": 5338, "highest_polar_longitudinal_frequency_cm-1": 757, "lines": [{"frequency_cm-1": 199, "symmetry": "A2", "relative_intensity": null, "raman_active": false, "kinetic_energy": "Zr 63%, Mg 34%"}, {"frequency_cm-1": 220, "symmetry": "E (⊥ c)", "relative_intensity": 30, "raman_active": true, "kinetic_energy": "Zr 78%, O 16%"}, {"frequency_cm-1": 248, "symmetry": "A1 (∥ c)", "relative_intensity": 57, "raman_active": true, "kinetic_energy": "O 47%, Zr 42%"}, {"frequency_cm-1": 255, "symmetry": "E (⊥ c)", "relative_intensity": 59, "raman_active": true, "kinetic_energy": "O 67%, Mg 23%", "motion": "stretches Mg–O"}, {"frequency_cm-1": 297, "symmetry": "E (⊥ c)", "relative_intensity": 0, "raman_active": true, "kinetic_energy": "O 78%"}, {"frequency_cm-1": 306, "symmetry": "A1 (∥ c)", "relative_intensity": 43, "raman_active": true, "kinetic_energy": "Mg 70%, O 29%", "motion": "stretches Mg–O"}, {"frequency_cm-1": 309, "symmetry": "E (⊥ c)", "relative_intensity": 11, "raman_active": true, "kinetic_energy": "O 49%, Mg 27%, Zr 24%"}, {"frequency_cm-1": 341, "symmetry": "A2", "relative_intensity": null, "raman_active": false, "kinetic_energy": "Mg 48%, O 35%, Zr 17%", "motion": "stretches Mg–O"}, {"frequency_cm-1": 362, "symmetry": "E (⊥ c)", "relative_intensity": 57, "raman_active": true, "kinetic_energy": "Mg 63%, O 31%", "motion": "stretches Mg–O"}, {"frequency_cm-1": 401, "symmetry": "E (⊥ c)", "relative_intensity": 100, "raman_active": true, "kinetic_energy": "Mg 54%, O 45%", "motion": "stretches Mg–O"}, {"frequency_cm-1": 421, "symmetry": "A2", "relative_intensity": null, "raman_active": false, "kinetic_energy": "O 67%, Zr 19%"}, {"frequency_cm-1": 434, "symmetry": "E (⊥ c)", "relative_intensity": 27, "raman_active": true, "kinetic_energy": "O 96%", "motion": "stretches Zr–O"}, {"frequency_cm-1": 451, "symmetry": "A1 (∥ c)", "relative_intensity": 3, "raman_active": true, "kinetic_energy": "O 98%", "motion": "stretches Mg–O"}, {"frequency_cm-1": 510, "symmetry": "A1 (∥ c)", "relative_intensity": 59, "raman_active": true, "kinetic_energy": "O 98%", "motion": "stretches Zr–O"}, {"frequency_cm-1": 513, "symmetry": "A2", "relative_intensity": null, "raman_active": false, "kinetic_energy": "O 95%", "motion": "stretches Mg–O"}, {"frequency_cm-1": 544, "symmetry": "E (⊥ c)", "relative_intensity": 61, "raman_active": true, "kinetic_energy": "O 94%", "motion": "stretches Zr–O"}, {"frequency_cm-1": 569, "symmetry": "E (⊥ c)", "relative_intensity": 8, "raman_active": true, "kinetic_energy": "O 96%", "motion": "stretches Zr–O"}, {"frequency_cm-1": 739, "symmetry": "A2", "relative_intensity": null, "raman_active": false, "kinetic_energy": "O 100%", "motion": "stretches Zr–O"}]}, "ground_state": {"method": "r²SCAN", "program": "dft", "energy_above_hull_meV_per_atom": 48, "magnetic_order": "none"}, "notes_on_the_results": {"notes": ["The Born charges, as means over directions and each element's atoms, are 2.07 for Mg, 5.34 for Zr and −2.47 for O. A line's dipole needn't follow from the mean Born charges, since their principal values run from −3.87 to −1.63 for O.", "The remaining notes are on the crystal's structure and ground state.", "Learned potentials relaxed some other structures of this formula and put them higher, and DFT didn't calculate them, so one may still be lower."]}, "run_times": {"this_property": ["r²SCAN DFPT Γ-point phonons, permittivity and Born charges with their ground state (10 atoms, 108 k-points, further k-points of its own for the field's response): 23 s on 4 vCPUs (AMD EPYC 9R45)."]}}